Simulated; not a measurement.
{"formula": "NiPtSi2", "space_group": "P2_1/m", "property": "phonon spectrum", "method": {"name": "harmonic phonons by finite displacements in r²SCAN", "program": "The DFT code for the forces and phonopy 4.13 for the interpolation, with our own scripts for the force constants and sums", "known_error": "In our tests on crystals that r²SCAN makes metals without moments, the entropy at 298 K was typically 2% from the measured one and at worst 13% too low (13 crystals), the highest optical frequency at Γ, without any longitudinal shift, typically 4% and at worst 14% (14), and the zone's boundary wasn't tested."}, "notes": ["The force constants are from frozen waves at 10 distinct wavevectors, on a superlattice that is at least 10 Å across.", "The electrons are smeared by 0.15 eV, which weakens any anomaly that comes from the Fermi surface.", "The sums over the modes are given whether or not the crystal survives to each temperature, and leave out anharmonicity, thermal expansion and the electrons' part.", "The k-points can move a metal's low modes far: in our tests a denser mesh raised one by half in one metal, and made a large imaginary one real in another.", "An instability that the Fermi surface causes between the calculated wavevectors could be missed, as could a weak one to a uniform strain.", "The Debye temperature is that of a Debye spectrum with the same mean frequency, and can lie far from the usual one, which rests on the sound waves.", "The dispersion's lines are in the reciprocal axes of the conventional cell, and run from Γ up to the wave that doubles the primitive cell. A point with * is interpolated, which is least sure for the lowest branches, and can make a real mode imaginary.", "Wavevectors q are in the reciprocal axes of the conventional cell.", "The values leave out spin–orbit coupling."], "structure": {"cell": {"a": 5.298, "b": 3.489, "c": 5.858, "beta": 90.32}, "sites": [["Ni", "2e", 0.0045, 0.25, 0.3078], ["Pt", "2e", 0.5011, 0.25, 0.1994], ["Si", "2e", 0.1608, 0.25, 0.918], ["Si", "2e", 0.7023, 0.25, 0.5812]], "relaxed_in": "r²SCAN", "starting_structure": "an ordered model of a disordered alloy, made by putting other elements into a structure from the Materials Project or the Crystallography Open Database and relaxing it with the learned potential PET-OMat"}, "values": {"has_imaginary_modes": false, "highest_frequency_cm-1": 431, "optical_frequencies_at_gamma_cm-1": [97, 98, 118, 130, 135, 150, 196, 205, 234, 247, 276, 277, 279, 310, 312, 317, 318, 352, 353, 406, 412], "frequencies_at_zone_boundary_cm-1": {"q = (1/2, 0, 0)": [65, 72, 89, 112, 113, 122, 128, 142, 150, 189, 206, 213, 248, 262, 276, 277, 298, 318, 321, 322, 339, 355, 406, 413], "q = (0, 0, 1/2)": [68, 82, 86, 92, 105, 109, 126, 128, 148, 183, 204, 234, 254, 272, 280, 288, 309, 310, 314, 321, 354, 356, 391, 431], "q = (1/2, 0, 1/2)": [78, 90, 93, 110, 112, 119, 119, 124, 138, 180, 197, 210, 261, 272, 278, 282, 307, 307, 310, 329, 346, 366, 390, 424], "q = (1/2, 1/2, 1/2)": [87, 87, 108, 108, 131, 131, 146, 146, 170, 170, 197, 197, 234, 234, 267, 267, 331, 331, 346, 346, 376, 376, 390, 390], "q = (0, 1/2, 1/2)": [87, 87, 102, 102, 121, 121, 154, 154, 175, 175, 222, 222, 249, 249, 270, 270, 324, 324, 346, 346, 379, 379, 397, 397], "q = (1/2, 1/2, 0)": [96, 96, 106, 106, 126, 126, 143, 143, 168, 168, 201, 201, 238, 238, 268, 268, 335, 335, 347, 347, 373, 373, 385, 385], "q = (0, 1/2, 0)": [97, 97, 105, 105, 125, 125, 145, 145, 171, 171, 219, 219, 254, 254, 269, 269, 331, 331, 349, 349, 376, 376, 387, 387]}, "dispersion_cm-1": {"(ζ, 0, 0)": {"ζ = 0": [0, 0, 0, 97, 98, 118, 130, 135, 150, 196, 205, 234, 247, 276, 277, 279, 310, 312, 317, 319, 352, 353, 406, 412], "ζ = 1/8*": [24, 26, 42, 95, 101, 117, 130, 136, 150, 194, 206, 231, 247, 273, 277, 280, 307, 314, 317, 319, 350, 354, 406, 413], "ζ = 1/4*": [44, 49, 80, 92, 106, 116, 130, 139, 151, 190, 208, 225, 248, 268, 277, 279, 302, 316, 317, 321, 346, 355, 405, 413], "ζ = 3/8*": [59, 65, 90, 107, 110, 117, 129, 141, 150, 188, 208, 217, 248, 264, 277, 278, 299, 318, 320, 322, 341, 355, 405, 413], "ζ = 1/2": [65, 72, 89, 112, 113, 122, 128, 142, 150, 189, 206, 213, 248, 262, 276, 277, 298, 318, 321, 322, 339, 355, 406, 413]}, "(0, ζ, 0)": {"ζ = 0": [0, 0, 0, 97, 98, 118, 130, 135, 150, 196, 205, 234, 247, 276, 277, 279, 310, 312, 317, 319, 352, 353, 406, 412], "ζ = 1/8*": [35, 38, 57, 101, 101, 117, 131, 135, 150, 194, 208, 230, 245, 268, 272, 292, 304, 316, 325, 327, 353, 356, 400, 410], "ζ = 1/4*": [68, 72, 85, 105, 111, 122, 132, 142, 149, 187, 216, 223, 242, 262, 265, 294, 311, 325, 336, 342, 356, 365, 389, 404], "ζ = 3/8*": [90, 93, 98, 108, 110, 134, 138, 148, 158, 180, 218, 220, 247, 257, 262, 281, 325, 330, 346, 347, 368, 376, 380, 396], "ζ = 1/2": [97, 97, 105, 105, 125, 125, 145, 145, 171, 171, 219, 219, 254, 254, 269, 269, 331, 331, 349, 349, 376, 376, 387, 387]}, "(0, 0, ζ)": {"ζ = 0": [0, 0, 0, 97, 98, 118, 130, 135, 150, 196, 205, 234, 247, 276, 277, 279, 310, 312, 317, 319, 352, 353, 406, 412], "ζ = 1/8*": [22, 25, 38, 94, 100, 116, 132, 132, 151, 194, 205, 234, 248, 275, 277, 280, 310, 312, 317, 319, 350, 355, 401, 417], "ζ = 1/4*": [43, 49, 74, 92, 101, 111, 124, 135, 151, 190, 204, 234, 251, 274, 278, 283, 310, 313, 315, 320, 350, 357, 396, 424], "ζ = 3/8*": [60, 69, 89, 98, 103, 108, 115, 136, 149, 185, 204, 234, 253, 272, 280, 286, 310, 311, 313, 321, 352, 357, 392, 429], "ζ = 1/2": [68, 82, 86, 92, 105, 109, 126, 128, 148, 183, 204, 234, 254, 272, 280, 288, 309, 310, 314, 321, 354, 356, 391, 431]}}, "density_of_states": {"bin_width_cm-1": 25, "percent_of_modes": [0, 1, 2, 9, 12, 11, 3, 5, 6, 5, 9, 4, 6, 11, 6, 7, 3, 0]}, "mean_frequency_cm-1": 230, "mean_frequency_by_element_cm-1": {"Ni": 188, "Pt": 121, "Si": 305}, "debye_temperature_of_the_mean_frequency_K": 441, "widest_gap_cm-1": 0, "zero_point_energy_meV_per_atom": 42.7, "vibrational_free_energy_meV_per_atom": {"50 K": 42, "100 K": 40, "200 K": 26, "298 K": 3, "600 K": -110, "1000 K": -318}, "vibrational_entropy_J_per_K_mol_atoms": {"50 K": 2.0, "100 K": 7.6, "200 K": 18.7, "298 K": 27.0, "600 K": 43.4, "1000 K": 55.9}, "isochoric_heat_capacity_J_per_K_mol_atoms": {"50 K": 4.7, "100 K": 11.9, "200 K": 19.5, "298 K": 22.2, "600 K": 24.2, "1000 K": 24.7}, "isochoric_specific_heat_at_298_K_J_per_g_K": 0.286, "mean_on_site_force_constant_N_per_m": {"Ni": 139, "Pt": 203, "Si": 164}, "rms_displacement_along_one_axis_at_298_K_Å": {"Ni": 0.075, "Pt": 0.063, "Si": 0.071}, "rms_displacement_along_one_axis_at_0_K_Å": {"Ni": 0.042, "Pt": 0.029, "Si": 0.047}, "rms_displacement_by_axis_at_298_K_Å": {"Ni": {"a": 0.063, "b": 0.086, "c": 0.075}, "Pt": {"a": 0.06, "b": 0.069, "c": 0.058}, "Si": {"a": 0.072, "b": 0.071, "c": 0.071}}}, "ground_state": {"method": "r²SCAN", "program": "dft", "energy_above_hull_meV_per_atom": 0, "magnetic_order": "none"}, "notes_on_the_results": {"notes": ["The zone's boundary is listed only where a wave doubles the cell. The softest mode there has 94% of its kinetic energy on Pt, and moves the atoms mostly along b. Pt moves furthest.", "The spectrum has no gap wider than 6 cm⁻¹."]}, "run_times": {"this_property": ["r²SCAN single point, 89 runs: from 12 s (8 atoms, 800 k-points) to 1.8 min (32 atoms, 200 k-points) on 16 vCPUs (AMD EPYC), summing to 73 min.", "phonopy, phonon spectrum and thermal properties from given force constants (8 atoms): 2 s on 4 vCPUs (AMD EPYC).", "phonopy, phonon density of states from given force constants (8 atoms): 1 s on 4 vCPUs (AMD EPYC).", "phonopy, phonon dispersion from given force constants (8 atoms): 1 s on 4 vCPUs (AMD EPYC).", "Together these used 20 vCPU-hours."]}}